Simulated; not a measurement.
{"formula": "Rh6ZnP4", "space_group": "P-6m2", "property": "relaxed structure and formation energy", "method": {"name": "r²SCAN", "program": "dft", "known_error": "On compounds other than oxides and halides in our tests, it missed measured formation enthalpies by 0.06 eV per atom and volumes by 1.6% on average. Its competing phases and elements may have used any of our builds. Put on one zero, their energies agreed within 0.13 meV per atom in nine of ten, but about one magnetic run in fifty ended in another state."}, "notes": ["A learned potential took the relaxation's first steps, and DFT finished it. No distortion of lower symmetry was looked for, except any that an order of spins or orbitals brings, so the crystal may be unstable against one.", "The hull is built from a list of measured and predicted phases of these elements, in the same method. Most of those were relaxed by a learned potential and then loosely by DFT, which in a few left the potential's cell as it was.", "In our tests the cohesive energies of 22 transition metals missed by 0.4 eV per atom on average, and a compound carries its elements' errors in proportion.", "The states at the Fermi level are averaged over about 0.1 eV.", "A label such as Rh1 counts that element's sites, in the structure's order.", "The formation energy is relative to fcc Rh, hcp Zn and black P (measured enthalpies usually start from red P or else from white P, which lies higher).", "Our list of phases has no other structure of this formula, so none was compared."], "structure": {"cell": {"a": 7.127, "c": 3.395}, "sites": [["Rh", "3j", 0.5328, 0.4672, 0], ["Rh", "3k", 0.1779, 0.8221, 0.5], ["Zn", "1a", 0, 0, 0], ["P", "1c", "1/3", "2/3", 0], ["P", "3k", 0.8102, 0.1898, 0.5]], "relaxed_in": "r²SCAN", "before_relaxation": {"source": "a calculated one from the Alexandria database", "space_group": "P-6m2", "cell": {"a": 7.194, "c": 3.407}, "sites": [["Rh", "3j", 0.5331, 0.4669, 0], ["Rh", "3k", 0.1784, 0.8216, 0.5], ["Zn", "1a", 0, 0, 0], ["P", "1c", "1/3", "2/3", 0], ["P", "3k", 0.8097, 0.1903, 0.5]]}}, "values": {"formation_energy_eV_per_atom": -0.694, "energy_above_hull_meV_per_atom": 73, "cohesive_energy_eV_per_atom": 5.03, "band_gap_eV": 0.0, "states_at_fermi_level_per_eV_per_atom": 0.39, "unenhanced_sommerfeld_coefficient_mJ_per_K2_per_mol_of_atoms": 0.91, "density_g_per_cm3": 8.97, "volume_Å3_per_atom": 13.58, "magnetic_order": "none", "dimensions_of_bonding": 3, "is_polar": false, "nearest_neighbours_Å": {"Rh–P": 2.27, "Rh–Zn": 2.78}, "neighbours": {"Rh1": "5 P (4 at 2.41 and 1 at 2.46 Å) and 6 Rh (4 at 2.81 and 2 at 2.86 Å)", "Rh2": "4 P (2 at 2.27 and 2 at 2.56 Å, the nearest two 126° apart), 2 Zn at 2.78 Å and 4 Rh at 2.81 Å", "Zn": "6 Rh at 2.78 Å and 6 P at 2.89 Å [ZnP₆ trigonal prism]", "P1": "9 Rh (3 at 2.46 and 6 at 2.56 Å)", "P2": "6 Rh (2 at 2.27 and 4 at 2.41 Å) and 2 Zn at 2.89 Å"}, "shortest_distances_of_other_pairs_Å": {"Zn–Zn": 3.4}, "lowest_mixture_of_other_formulas": [{"formula": "Rh2P", "space_group": "Fm-3m", "share_of_atoms": 0.667, "formation_energy_eV_per_atom": -0.844, "structure_is_from": "the Materials Project"}, {"formula": "RhP2", "space_group": "P2_1/c", "share_of_atoms": 0.212, "formation_energy_eV_per_atom": -0.741, "structure_is_from": "the Materials Project"}, {"formula": "RhZn3", "space_group": "I4/mmm", "share_of_atoms": 0.121, "formation_energy_eV_per_atom": -0.386, "structure_is_from": "Alexandria"}], "energy_above_that_mixture_meV_per_atom": 73}, "notes_on_the_results": {"notes": ["Through its 5 P, Rh1 shares edges with 8 Rh and 2 Zn, and corners with 12 Rh (Rh–P–Rh 120 to 138°) and 4 Zn. Through its 4 P, Rh2 shares edges with 6 Rh and 2 Zn, and corners with 14 Rh (Rh–P–Rh 83 to 138°). Through its 6 P, Zn shares faces with 2 Zn, edges with 12 Rh, and corners with 12 Rh.", "The relaxed crystal is itself among the listed phases, one built by analogy.", "No lower state came from starting with parallel spins."]}, "run_times": {"relaxation_and_ground_state": ["The learned potential PET-MAD, first guess at the structure, which DFT may not use (11 atoms): 13 s on 4 vCPUs (AMD EPYC).", "r²SCAN single point, 5 runs (11 atoms): from 12 s (112 k-points, spin-polarised) to 23 s (735 k-points) on 4 vCPUs (AMD EPYC), summing to 77 s.", "r²SCAN relaxation (11 atoms, 297 k-points, 5 steps): 16 s on 4 vCPUs (AMD EPYC).", "r²SCAN relaxation (11 atoms, 735 k-points, 4 steps): 11 s on 16 vCPUs (AMD EPYC).", "r²SCAN single point with band energies (11 atoms, 432 k-points, bands at 140 k-points): 10 s on 16 vCPUs (AMD EPYC).", "Together these used 13 vCPU-minutes."]}}